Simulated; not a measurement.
{"formula": "BaCuTiS3", "space_group": "Cmcm", "property": "magnetic ordering temperature, exchange couplings and magnons", "method": {"name": "r²SCAN fit to collinear orders' energies, with a classical Monte Carlo", "program": "The DFT code and UppASD 6.0.2", "known_error": "On insulators in our tests, it came within a quarter of the measured ordering temperature for 8 of 17, and was mostly too high."}, "notes": ["These values belong to the calculated collinear order, which may well not be the real one, and another order would have others.", "The couplings are from the energies of collinear orders, with the relaxed crystal held. 12 runs were made, in cells of up to 24 atoms. The k-meshes have 40 to 96 points.", "The model leaves out anisotropy, which can hold a collinear order against a small gain.", "The Curie–Weiss temperature is much rougher than an ordering temperature, and can have the wrong sign where couplings compete.", "A coupling's neighbours are the number of such pairs that an atom of its first site has, on average.", "With the same couplings, quantum spins S would have mean-field and Curie–Weiss temperatures (S + 1)/S times as large as these classical ones.", "The remaining notes are on the crystal's structure and ground state.", "r²SCAN can choose the wrong magnetic order, or give one to a crystal that really has none."], "caution": "Some of these results are doubtful; see the notes after them.", "values": {"curie_temperature_K": null, "mean_field_temperature_K": null, "curie_weiss_temperature_K": 12, "model_keeps_the_order": false, "magnon_bandwidth_meV": null, "mean_spins_with_what_they_induce_μB": {"Ti": 1.0}, "chief_couplings": [{"pair": "Ti–Ti", "distance_Å": 3.87, "neighbours": 2, "J_meV": 0.94}, {"pair": "Ti–Ti", "distance_Å": 4.77, "neighbours": 2, "J_meV": 0.99}, {"pair": "Ti–Ti", "distance_Å": 6.14, "neighbours": 4, "J_meV": -0.19}, {"pair": "Ti–Ti", "distance_Å": 6.95, "neighbours": 4, "J_meV": -0.03}]}, "structure": {"cell": {"a": 3.868, "b": 13.357, "c": 9.533}, "sites": [["Ba", "4c", 0, 0.251, 0.25], ["Cu", "4c", 0, 0.5306, 0.25], ["Ti", "4a", 0, 0, 0], ["S", "4c", 0, 0.9366, 0.25], ["S", "8f", 0, 0.3767, 0.5497]], "relaxed_in": "r²SCAN", "starting_structure": "a calculated one from the Alexandria database"}, "ground_state": {"method": "r²SCAN", "program": "dft", "energy_above_hull_meV_per_atom": 44, "magnetic_order": "ferromagnetic", "kind_of_order_is_decided_in_this_method": false}, "notes_on_the_results": {"notes": ["They are fitted to E = −Σ J e·e over pairs of unit vectors, so a positive J favours parallel spins. There are 4 couplings, out to 7.0 Å, which take in those of longer bonds. The fit misses the energies by 0.05 meV per spin, where those energies span 3.9 meV per spin. So large a misfit could hide weak couplings that matter, so the results are rough. One of the orders lies 0.16 meV per spin below the calculated order.", "All of one atom's couplings add up to: Ti +2.97 meV.", "Cooled in UppASD, the model ends in another collinear order, 0.13 meV per spin below this order. That gain is 7.8% of the cooled state's energy. In that state the Ti–Ti pairs at 6.95 Å that are parallel in this order have a mean cosine of −1.00.", "In a classical Monte Carlo (UppASD) the cooled state orders at 6.5 K, against 12 K in mean field. Since that state isn't the collinear order that was calculated, neither of its temperatures is given as a value.", "The remaining notes are on the crystal's structure and ground state.", "The magnetic order is undecided, since the lowest states are too close to rank with confidence.", "Without a U, the gap in r²SCAN of a compound with moments on an open d shell can be several times too narrow."]}, "run_times": {"this_property": ["r²SCAN single point, 11 runs (spin-polarised): from 14 s (24 atoms, 48 k-points) to 35 s (24 atoms, 40 k-points) on 16 vCPUs (AMD EPYC), summing to 4.2 min.", "r²SCAN single point (12 atoms, 96 k-points, spin-polarised): 33 s on 4 vCPUs (AMD EPYC).", "UppASD, classical Heisenberg Monte Carlo temperature scan with the model's ground state (2 spins and 12 couplings per cell, supercells of some thousands of spins): 31 s on 16 vCPUs (AMD EPYC).", "Together these used 77 vCPU-minutes."]}}